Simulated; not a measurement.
{"formula": "Na2CdPb", "space_group": "F-43m", "property": "band gap", "method": {"name": "HSE06, without phonons or spin–orbit coupling, but for the values that name the coupling", "program": "dft", "known_error": "In our tests HSE06 closed several narrow gaps, of up to 0.3 eV, and an optical one of 0.75 eV. A zero can also be false where the real crystal has a lower symmetry."}, "notes": ["The remaining notes are on the crystal's structure and ground state.", "A real form can lie above another if it is made at high pressure or temperature. DFT can also misrank two forms, as r²SCAN puts rutile above anatase, and hcp Co above bcc."], "caution": "The crystal's structure or ground state is in some doubt; see the notes after the results.", "values": {"band_gap_eV": 0.0, "band_gap_with_spin_orbit_eV": 0.0}, "structure": {"cell": {"a": 7.37}, "sites": [["Na", "4a", 0, 0, 0], ["Na", "4c", 0.25, 0.25, 0.25], ["Cd", "4b", 0.5, 0.5, 0.5], ["Pb", "4d", 0.75, 0.75, 0.75]], "relaxed_in": "r²SCAN", "starting_structure": "a measured one from the Crystallography Open Database"}, "ground_state": {"method": "r²SCAN", "program": "dft", "energy_above_hull_meV_per_atom": 7, "band_gap_eV": 0.0, "band_gap_with_spin_orbit_eV": 0.0, "magnetic_order": "none"}, "notes_on_the_results": {"notes": ["The valence and conduction bands overlap, by at least 0.69 eV.", "When HSE06 is made self-consistent with spin–orbit coupling, any gap is still under 0.05 eV.", "The remaining notes are on the crystal's structure and ground state.", "The crystal lies 7 meV per atom above another structure of this formula, one built by analogy with a form of Na₂CdSn, in space group P6_3/mmc."]}, "run_times": {"this_property": ["HSE06 single point with band energies (4 atoms, 5×5×5 k-mesh, bands at 3 k-points): 18 s on 16 vCPUs (AMD EPYC).", "HSE06+SOC single point with band energies (4 atoms, 5×5×5 k-mesh, bands at 1 k-point): 49 s on 16 vCPUs (AMD EPYC).", "Together these used 18 vCPU-minutes."]}}